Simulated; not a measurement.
{"reaction": "Zr(nPr)(NMe2)3 → Zr(NMe2)3 + nPr", "what": "Loss of nPr from tris(dimethylamido)(propyl)zirconium as a radical, in the gas", "ligands": {"nPr": "propyl", "NMe2": "dimethylamido"}, "about": "Each species is calculated as one uncharged molecule in vacuum, in its lowest form found, whatever its form in a real solid, liquid or vapour. Molecules are chosen to fill series, and some have never been made.", "series": ["Loss of nPr from M(nPr)(NMe2)3 as a radical, in the gas", "Loss of X from Zr(NMe2)3X as a radical, in the gas", "Loss of nPr from Zr(nPr)Z3 as a radical, in the gas"], "method": {"program": "The DFT code, in Gaussian basis sets, with all electrons and scalar relativity (X2C).", "structures": "Shapes, conformers and spins were searched with the learned potential OrbMol-v2. The lowest few of each spin were then relaxed in PBE0-D3(BJ), which also gave the harmonic vibrations. That used x2c-TZVPPall on C and H, and the energies' basis on other atoms.", "energies": "Single points on those structures, each with a search for lower electronic states, in x2c-TZVPPall (quadruple zeta from K on) with added diffuse functions, and with no counterpoise correction. Open shells are unrestricted, and so is a singlet where that lowers it. Each species has the spin that is lowest in ωB97M-V, which is the main method. ωB97M(2) is a double hybrid. Its second-order term can fail badly for a partly filled d shell, above all in the first row.", "CCSD(T)": "On restricted Hartree–Fock orbitals, in x2c-TZVPPall, plus MP2's change on going to x2c-QZVPPall with added diffuse functions. Hf to Hg instead have cc-pwCVTZ-PP and cc-pwCVQZ-PP, with core potentials. The valence is correlated, with any shells just under it, and the rest is frozen. It isn't extrapolated to a complete basis.", "thermal_terms": "An ideal gas at 1 bar, of rigid rotors with PBE0-D3(BJ)'s unscaled harmonic vibrations. The entropy of modes under about 100 cm⁻¹ is damped by Grimme's formula. Only one conformer counts, so entropies and free energies of floppy molecules are rough. All the methods share these terms, and the spin–orbit shift.", "charges_and_bond_orders": "Intrinsic charges and spin populations come from the DFT code's own form of intrinsic atomic orbitals, and bond orders are Wiberg–Mayer indices in similar orbitals.", "spin_orbit_coupling": "Its shift is that of self-consistent two-component PBE0, in a triple-zeta basis with spin–orbit core potentials on heavy atoms. A light degenerate radical has its first-order lowering instead, and a free F, Cl or Br atom has its hydride's shift plus that lowering (an atom's from the DFT code's built-in PBE atom)."}, "check_against_measurements": "This reaction counts as unchecked, as the check had too few cases like it. On 30 measured transition metals' bond enthalpies (nearly all to F, Cl or methyl, and none of them to Zr or Hf), ωB97M-V is off by a mean of 18 kJ/mol (4.8%), and passes the marks that were set beforehand.", "check_of_the_search": "Of 139 random reactions that were searched again, with 2.5 times the effort and other random starts, 0 of 263 species and 2 of 32 saddles came out over 4 kJ/mol lower. The largest fall in a barrier was 41 kJ/mol (13%). The reaction enthalpies moved by a mean of 0.1 kJ/mol (0.04%). That leaves out 1 whose repeat hadn't ended.", "products_less_reactants": {"enthalpy_at_298_K_kJ_per_mol": {"ωB97M-V": 294.8, "PBE0-D3(BJ)": 277.2, "r²SCAN-D4": 262.8, "ωB97M(2)": 292.8, "CCSD(T)": 291.3}, "agreement": "The 5 values agree on its sign. They span 32 kJ/mol, or 11% of ωB97M-V's.", "its_parts_kJ_per_mol": {"ωB97M-V electronic energy": 303.0, "spin–orbit shift": 0.0, "PBE0-D3(BJ) zero-point energy": -10.3, "heating to 298 K": 2.1}, "PBE0-D3(BJ)_entropy_at_298_K_J_per_mol_K": 191, "ωB97M-V_Gibbs_energy_at_1_bar_kJ_per_mol": {"298 K": 238, "500 K": 198, "700 K": 158}, "D3(BJ)_dispersion's_part_of_PBE0's_value_kJ_per_mol": 23.8}, "the_broken_bond_in_PBE0-D3(BJ)": {"ligand": "nPr", "distances_Å": {"Zr–C": 2.272}, "bond_order": 0.77, "relaxed_force_constant_N_per_m": 157, "ligand's_intrinsic_charge_e": -0.44, "ligand's_Bader_charge_e": -0.58, "electronic_energy_to_part_the_unrelaxed_fragments_kJ_per_mol": 337, "their_relaxation_afterwards_kJ_per_mol": {"the rest": -11, "the ligand": -41}}, "ceilings_on_the_rate": {"method": "A rough ceiling, as no path was searched: the equilibrium constant, times the rate at which the two products would rejoin if every collision of hard spheres 5 Å across did so, and at most kT/h. A barrier to rejoining, a change of spin or the need to line up makes the real rate lower, perhaps by powers of ten. It's the forward rate alone, in the high-pressure limit, so a small molecule at a reactor's pressure can be far slower, and a surface far faster. The rates aren't checked against measurements, and an error of 10 kJ/mol changes one 8-fold at 300 °C. The methods share their entropies, whose error can be tenfold too, and isn't in the spread.", "200 °C": {"log10_of_the_rate_per_s": {"ωB97M-V": -12.6, "PBE0-D3(BJ)": -10.7, "r²SCAN-D4": -9.1, "ωB97M(2)": -12.4, "CCSD(T)": -12.2}, "spread_across_methods_in_powers_of_ten": 3.5, "in_ωB97M-V": {"set_by": "the products' parting", "ΔH_kJ_per_mol": 294, "log10_of_the_prefactor_of_exp(−ΔH/RT)_per_s": 19.8}}, "300 °C": {"log10_of_the_rate_per_s": {"ωB97M-V": -6.9, "PBE0-D3(BJ)": -5.3, "r²SCAN-D4": -4.0, "ωB97M(2)": -6.7, "CCSD(T)": -6.6}, "spread_across_methods_in_powers_of_ten": 2.9, "in_ωB97M-V": {"set_by": "the products' parting", "ΔH_kJ_per_mol": 292, "log10_of_the_prefactor_of_exp(−ΔH/RT)_per_s": 19.7}}, "400 °C": {"log10_of_the_rate_per_s": {"ωB97M-V": -2.9, "PBE0-D3(BJ)": -1.6, "r²SCAN-D4": -0.5, "ωB97M(2)": -2.8, "CCSD(T)": -2.7}, "spread_across_methods_in_powers_of_ten": 2.5, "in_ωB97M-V": {"set_by": "the products' parting", "ΔH_kJ_per_mol": 291, "log10_of_the_prefactor_of_exp(−ΔH/RT)_per_s": 19.7}}}, "species": [{"species": "Zr(nPr)(NMe2)3", "name": "tris(dimethylamido)(propyl)zirconium", "formula": "C9H25N3Zr", "spin": "singlet", "starts_relaxed": {"by the learned potential": 40, "by DFT, until clearly higher": 2}, "in_PBE0-D3(BJ)": {"bonds_to_the_centre": [{"ligand": "nPr", "count": 1, "distances_Å": {"Zr–C": 2.272}, "bond_order": 0.77, "relaxed_force_constant_N_per_m": 157, "ligand's_intrinsic_charge_e": -0.44}, {"ligand": "NMe2", "count": 3, "distances_Å": {"Zr–N": 2.036}, "bond_order": 1.0, "relaxed_force_constant_N_per_m": 288, "ligand's_intrinsic_charge_e": -0.3}], "angles_degrees": {"C–Zr–N": [104, 106, 107], "N–Zr–N": [113]}, "centre's_charge_e": {"intrinsic": 1.35, "Bader": 2.32}, "dipole_moment_D": 1.43, "highest_filled_level_eV": -5.86, "orbital_gap_eV": 5.56, "zero_point_energy_kJ_per_mol": 881.4, "entropy_at_298_K_J_per_mol_K": 623, "strongest_harmonic_infrared_bands_[cm⁻¹,km/mol]": [[979, 359], [1292, 166], [2967, 594], [3004, 317], [3044, 134]], "atoms_Å": "Zr 0.000 0.000 0.000; C -0.074 -1.904 -3.221; C 0.320 -2.638 -1.949; C 1.078 -1.753 -0.961; H 0.811 -1.522 -3.735; H -0.608 -2.555 -3.917; H -0.713 -1.042 -3.006; H -0.581 -3.042 -1.474; H 0.916 -3.516 -2.229; H 1.445 -2.364 -0.123; H 1.985 -1.361 -1.446; C 2.063 1.967 1.445; N 1.340 0.730 1.348; C 1.684 -0.204 2.392; H 3.150 1.813 1.386; H 1.861 2.483 2.395; H 1.777 2.644 0.637; H 1.453 0.190 3.393; H 1.124 -1.143 2.280; H 2.750 -0.469 2.376; C -2.077 -0.939 2.241; N -1.672 -0.768 0.873; C -2.635 -1.290 -0.065; H -1.326 -0.530 2.919; H -2.221 -1.999 2.496; H -3.026 -0.424 2.451; H -2.290 -1.158 -1.099; H -3.608 -0.785 0.017; H -2.807 -2.367 0.074; C -1.641 1.792 -2.081; N -0.420 1.323 -1.489; C 0.756 1.804 -2.173; H -1.703 2.890 -2.068; H -1.735 1.477 -3.131; H -2.506 1.408 -1.537; H 0.832 2.900 -2.142; H 1.670 1.405 -1.713; H 0.774 1.496 -3.229"}}, {"species": "Zr(NMe2)3", "name": "tris(dimethylamido)zirconium", "formula": "C6H18N3Zr", "spin": "doublet", "⟨S²⟩_in_ωB97M-V": 0.752, "starts_relaxed": {"by the learned potential": 32, "by DFT, until clearly higher": 1}, "in_PBE0-D3(BJ)": {"bonds_to_the_centre": [{"ligand": "NMe2", "count": 3, "distances_Å": {"Zr–N": 2.038}, "bond_order": 1.01, "relaxed_force_constant_N_per_m": 280, "ligand's_intrinsic_charge_e": -0.32}], "angles_degrees": {"N–Zr–N": [120]}, "centre's_charge_e": {"intrinsic": 0.97, "Bader": 1.82}, "centre's_intrinsic_spin_population": 1.06, "dipole_moment_D": 0.15, "highest_filled_level_eV": -3.89, "orbital_gap_eV": 3.01, "zero_point_energy_kJ_per_mol": 639.4, "entropy_at_298_K_J_per_mol_K": 526, "strongest_harmonic_infrared_bands_[cm⁻¹,km/mol]": [[549, 135], [982, 383], [1288, 153], [2968, 727], [3006, 228]], "atoms_Å": "Zr 0.000 0.000 0.000; C 1.768 2.464 -0.883; N 0.737 1.900 -0.054; C 0.171 2.877 0.843; H 2.158 1.722 -1.584; H 1.389 3.305 -1.481; H 2.613 2.841 -0.289; H 0.935 3.313 1.503; H -0.584 2.424 1.495; H -0.311 3.705 0.303; C -2.217 -1.719 1.071; N -1.838 -0.353 0.808; C -2.877 0.574 1.168; H -1.401 -2.409 0.830; H -3.095 -2.025 0.484; H -2.457 -1.877 2.132; H -3.108 0.536 2.243; H -2.591 1.600 0.924; H -3.810 0.362 0.627; C 2.380 -1.300 -1.291; N 0.989 -1.499 -0.965; C 0.509 -2.780 -1.409; H 2.557 -1.315 -2.376; H 3.017 -2.074 -0.840; H 2.740 -0.338 -0.911; H -0.555 -2.899 -1.192; H 0.632 -2.901 -2.495; H 1.046 -3.610 -0.926"}}, {"species": "nPr", "name": "propyl radical", "formula": "C3H7", "smiles": "[CH2]CC", "spin": "doublet", "⟨S²⟩_in_ωB97M-V": 0.753}], "run_times": ["search over shapes, conformers and spins, with the learned potential OrbMol-v2, 3 runs (10 to 38 atoms): 22 to 878 s each on 4 vCPUs (AMD EPYC).", "PBE0-D3(BJ) relaxations and vibrations, in the DFT code, 2 runs (28 to 38 atoms): 262 to 661 s each on 16 vCPUs (AMD EPYC).", "single points in four functionals, with PBE0's charges and bond orders, in the DFT code, 2 runs (28 to 38 atoms): 202 to 359 s each on 16 vCPUs (AMD EPYC).", "PBE0-D3(BJ) relaxations and vibrations, in the DFT code (10 atoms): 15 s on 4 vCPUs (AMD EPYC).", "single points in four functionals, with PBE0's charges and bond orders, in the DFT code (10 atoms): 35 s on 4 vCPUs (AMD EPYC).", "PBE0 single points without and with spin–orbit coupling, in the DFT code (38 atoms): 37 s on 16 vCPUs (AMD EPYC).", "CCSD(T) in a triple-zeta basis, and MP2 in a quadruple-zeta one, in the DFT code, 2 runs (28 to 38 atoms): 92 to 113 s each on one H200.", "PBE0 single points without and with spin–orbit coupling, in the DFT code (28 atoms): 133 s on 8 vCPUs (AMD EPYC).", "PBE0 single points without and with spin–orbit coupling, in the DFT code (10 atoms): 13 s on 4 vCPUs (AMD EPYC).", "CCSD(T) in a triple-zeta basis, and MP2 in a quadruple-zeta one, in the DFT code (10 atoms): 22 s on 8 vCPUs (AMD EPYC).", "PBE0-D3(BJ) single points of the two unrelaxed fragments, in the DFT code (28 atoms): 22 s on 16 vCPUs (AMD EPYC)."]}